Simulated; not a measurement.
{"formula": "Er3Cu4Si4", "space_group": "Immm", "property": "electric field gradients and quadrupole couplings", "method": {"name": "r²SCAN", "program": "our DFT code", "known_error": "In our tests on 74 crystals, 83 quadrupole couplings of various elements lay typically 10% from the measured ones, and within 25% four times in five, though small ones can be far off."}, "notes": ["The gradients are for atoms at rest. Vzz is the tensor's principal value of largest size. A coupling is the size of eQVzz/h, for the isotope's tabulated quadrupole moment Q (Stone, IAEA, INDC(NDS)-0833, 2021). A site's number counts its element's sites in the structure's order.", "In our tests on five metals of lanthanides with 4f in the core, each relaxed in both codes, our DFT code's and VASP's gradients at atoms other than the lanthanide and Pt differed by up to a quarter, and small ones and their asymmetries by more.", "Any hyperfine field from the 4f moments of Er is left out.", "The remaining notes are on the crystal's structure and ground state.", "Er is calculated as trivalent, with its 4f electrons held in the core, so their moment and levels are left out. Its PAW file is pslibrary's, regenerated with an added f projector that was set by agreement with VASP."], "caution": "Some of these results are doubtful; see the notes after them.", "values": {"sites": {"Er1": {"Vzz_1e21_V_per_m2": null}, "Er2": {"Vzz_1e21_V_per_m2": null}, "Cu": {"Vzz_1e21_V_per_m2": -2.06, "asymmetry": 0.63, "Vzz_axis": "at 48° to its shortest bond (to Si)", "isotope": "63Cu", "quadrupole_coupling_size_MHz": 10.9, "highest_NQR_line_MHz": 5.82}, "Si1": {"Vzz_1e21_V_per_m2": 1.99, "asymmetry": 0.73}, "Si2": {"Vzz_1e21_V_per_m2": 2.89, "asymmetry": 0.69}}}, "structure": {"cell": {"a": 4.085, "b": 6.479, "c": 13.521}, "sites": [["Er", "2a", 0, 0, 0], ["Er", "4j", 0.5, 0, 0.3703], ["Cu", "8l", 0, 0.3091, 0.3307], ["Si", "4h", 0, 0.1853, 0.5], ["Si", "4i", 0, 0, 0.2161]], "relaxed_in": "r²SCAN", "starting_structure": "a calculated one from the Materials Project"}, "ground_state": {"method": "r²SCAN", "program": "our DFT code", "energy_above_hull_meV_per_atom": 0, "magnetic_order_without_4f_moments": "none"}, "notes_on_the_results": {"notes": ["In 10²¹ V/m², Vzz comes out as +7.91 (asymmetry 0.59) at Er1 and +7.01 (asymmetry 0.05) at Er2. That isn't given as a value, since the 4f electrons are frozen as a round shell, which leaves out their own gradient.", "By Löwdin's projections, Cu's d orbitals hold 9.69 electrons, and dxy + dx²−y² − (dxz + dyz)/2 − dz² is +0.01, with z along the axis of Vzz. These counts move charge from anions to cations, so they compare only between sites with like neighbours, and to about 0.03 electron. A positive imbalance makes Vzz more positive, but uneven p orbitals, which aren't counted, often outweigh it.", "At Si1 and Si2, a coarser mesh of k-points may change the gradient by up to a quarter, or by 0.04 × 10²¹ V/m² where it is small."]}, "run_times": {"this_property": ["Our DFT code, r²SCAN single point with electric field gradients (11 atoms, 1,080 k-points): 16 s on 16 vCPUs (AMD EPYC).", "Our DFT code, r²SCAN single point with electric field gradients (11 atoms, 480 k-points): 31 s on 4 vCPUs (AMD EPYC).", "Our DFT code, r²SCAN single point (11 atoms, 480 k-points): 42 s on 4 vCPUs (AMD EPYC).", "Together these used 9.1 vCPU-minutes."]}}